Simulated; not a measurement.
{"formula": "LiHg2GaCl4", "space_group": "Fddd", "property": "relaxed structure and formation energy", "method": {"name": "r²SCAN+rVV10", "program": "our DFT code"}, "notes": ["A learned potential took the relaxation's first steps, and DFT finished it. No distortion of lower symmetry was looked for, except any that an order of spins or orbitals brings, so the crystal may be unstable against one.", "The values with spin–orbit coupling rest on a further run, with no atom moved. All the others leave it out. In our tests on six compounds, our DFT code and VASP differed by 0.01 eV per atom on average in the coupling's effect on the formation energy.", "The hull is built from a list of measured and predicted phases of these elements, in the same method. Most of those were relaxed by a learned potential and then loosely by DFT, which in a few left the potential's cell as it was.", "The formation energy is relative to bcc Li, solid Hg, α-Ga and Cl₂ molecules.", "Our list of phases has no other structure of this formula, so none was compared.", "The gap of a halide in r²SCAN+rVV10 is typically 25 to 35% too narrow, by our tests."], "caution": "Some of these results are doubtful; see the notes after them.", "structure": {"origin_choice": 2, "cell": {"a": 6.221, "b": 11.563, "c": 25.459}, "sites": [["Li", "8a", 0.125, 0.125, 0.125], ["Hg", "16g", 0.125, 0.125, 0.286], ["Ga", "8b", 0.125, 0.125, 0.625], ["Cl", "32h", 0.0995, 0.2753, 0.8266]], "relaxed_in": "r²SCAN+rVV10", "before_relaxation": {"source": "a calculated one from the Alexandria database", "space_group": "Fddd", "origin_choice": 2, "cell": {"a": 6.217, "b": 12.575, "c": 31.96}, "sites": [["Li", "8a", 0.125, 0.125, 0.125], ["Hg", "16g", 0.125, 0.125, 0.2715], ["Ga", "8b", 0.125, 0.125, 0.625], ["Cl", "32h", 0.099, 0.2791, 0.8369]]}}, "values": {"formation_energy_eV_per_atom": -1.123, "energy_above_hull_meV_per_atom": 125, "cohesive_energy_eV_per_atom": 2.55, "band_gap_eV": 3.03, "gap_is_direct": false, "least_direct_gap_eV": 3.13, "density_g_per_cm3": 4.49, "volume_Å3_per_atom": 28.62, "magnetic_order": "none", "formation_energy_with_spin_orbit_eV_per_atom": -1.1, "band_gap_with_spin_orbit_eV": 2.99, "least_direct_gap_with_spin_orbit_eV": 3.08, "dimensions_of_bonding": 3, "is_polar": false, "nearest_neighbours_Å": {"Ga–Cl": 2.19, "Li–Cl": 2.41, "Hg–Cl": 3.53}, "neighbours": {"Li": "4 Cl at 2.41 Å [LiCl₄, with angles of 89, 118 and 123°]", "Hg": "8 Cl at 3.53 to 3.91 Å and 2 Hg at 3.76 Å [2 more Cl at 4.18 Å]", "Ga": "4 Cl at 2.19 Å [GaCl₄ tetrahedron, angles 101 to 117°]", "Cl": "1 Ga at 2.19 Å, 1 Li at 2.41 Å and 4 Hg at 3.53 to 3.91 Å"}, "shortest_distances_of_other_pairs_Å": {"Li–Ga": 3.11, "Li–Hg": 3.99, "Hg–Ga": 3.99}, "lowest_mixture_of_other_formulas": [{"formula": "LiGaCl4", "space_group": "P2_1/c", "share_of_atoms": 0.75, "formation_energy_eV_per_atom": -1.663, "structure_is_from": "the Materials Project"}, {"formula": "Hg", "share_of_atoms": 0.25}], "energy_above_that_mixture_meV_per_atom": 125}, "notes_on_the_results": {"notes": ["The crystal's relaxation moved far from the starting structure.", "Through its 4 Cl, Li shares edges with 6 Hg and 2 Ga, and corners with 4 Hg. Through its 8 Cl, Hg shares faces with 2 Hg, edges with 3 Li, 6 Hg and 2 Ga, and corners with 2 Li, 4 Hg and 4 Ga. Through its 4 Cl, Ga shares edges with 2 Li and 4 Hg, and corners with 8 Hg.", "The crystal's strongest bonds, judged by their lengths, formed chains before its relaxation, and now form a three-dimensional network. A bond that joins them, Hg–Cl, has shortened from 4.05 to 3.53 Å.", "No moments survive from a start with parallel spins.", "The band gap is indirect, from the zone-boundary point k = (0.5, 0.5, 0.5) to a point near k = (0.27, 0, 0). The least direct gap lies at a point near k = (0.26, 0.04, 0). Here k is in the reciprocal axes of the conventional cell."], "on_the_method": {"known_error": "On compounds with a large volume per atom in our tests, it missed measured formation enthalpies by 0.06 eV per atom and volumes by 1.7% on average. Its competing phases and elements may have used any of our builds. Put on one zero, their energies agreed within 0.13 meV per atom in nine of ten, but about one magnetic run in fifty ended in another state."}}, "run_times": {"relaxation_and_ground_state": ["The learned potential PET-MAD, first guess at the structure, which DFT may not use (16 atoms): 10 s on 4 vCPUs (AMD EPYC).", "Our DFT code, r²SCAN+rVV10 single point, 2 runs (16 atoms): 8 s (15 k-points) and 34 s (20 k-points, spin-polarised) on 4 vCPUs (Intel Xeon).", "Our DFT code, r²SCAN+rVV10 relaxation, 3 runs (16 atoms): from 8 s (96 k-points, 2 steps) to 11 s (20 k-points, 9 steps) on 16 vCPUs, summing to 28 s.", "Our DFT code, r²SCAN+rVV10 single point with band energies, 2 runs (16 atoms, 20 k-points): 10 s (bands at 28 k-points) and 11 s (bands at 33 k-points) on 16 vCPUs (Intel Xeon).", "Our DFT code, r²SCAN+rVV10 single point with band energies, 2 runs (16 atoms, 20 k-points, bands at 15 k-points): 17 to 33 s each on 4 vCPUs (Intel Xeon).", "Our DFT code, r²SCAN+rVV10+SOC single point with band energies (16 atoms, 15 k-points, bands at 11 k-points): 13 s on 16 vCPUs (Intel Xeon).", "Together these used 23 vCPU-minutes."]}}